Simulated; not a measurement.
{"material": "Y₂In on SiGe(110)", "family": "metallic compounds on silicon and germanium", "design": {"semiconductor": "SiGe", "face": "(110)", "contact": "Y2In"}, "name": "Y₂In on SiGe(110)", "semiconductor": "SiGe", "semiconductor_face": "(110)", "contact": "Y2In", "contact_structure": "relaxed from COD 1539401", "contact_space_group": "P6_3/mmc", "spin": "none, so any magnetic order is left out", "terminating_element": null, "segregated_element": null, "method": "Periodic cells of alternating semiconductor and contact, each with two interfaces and its own orientation of the contact, which takes the strain. The learned potential PET-MAD chose each cell's endings and arrangement. Our DFT code then relaxed all but the semiconductor's middle in r²SCAN (PAW, 480 eV). A barrier joins r²SCAN's Fermi level to the bulk's HSE06 band edges through the electrostatic potential in that middle, with spin–orbit coupling in the valence edge. It and the interface energy are means of the cell's two interfaces. The interface energy is against the bulk semiconductor and the strained contact, whose strain energy is the learned potential's, at the chemical potentials given, which are in the middle of any range that is left free, and against the pure element for any added atoms. That with no reservoir has each cell at the potentials that favour it least, of those that the two crystals allow. A relaxation has settled once its forces are under 0.12 eV/Å and the next step promises under 0.03 eV, or once they are under 0.35 eV/Å and two steps have gained under 0.03 eV.", "check_against_measurements": {"summary": "This method failed its comparison with measurements on such contacts. Against published barriers of 12 compound contacts on Si and Ge, half of them sputtered nitrides and most with one reading, it was 0.30 eV off (root mean square). The difference between two contacts was 0.36 eV off, which is worse than the 0.26 eV of predicting none, and had the right sign in only 7 of 18 pairs that differ by 0.2 eV or more. Three of the nitrides, including the worst miss, had an amorphous layer at the interface, which the calculation lacks, but it fails without them too. SiGe and interface energies are unchecked. So these values are this method's, and aren't known to be a real contact's.", "properties": {}}, "notes": ["every interface is clean and at 0 K; the search lets the outer 3 to 4 Å of each crystal mix, which for a reactive metal can take up most or all of the contact, as that may be only 11 Å thick", "the search is short and can miss the lowest arrangement, and the barriers have no image lowering or band bending", "the k-mesh is shifted to leave out the zone's centre, so states at a band's very edge aren't sampled; a negative barrier means that the Fermi level lies in the band, and its size is rough", "VASP supplied the band edges' small steps from the k-mesh to the true extrema, and the spin–orbit shift", "SiGe is an ordered crystal, which stands for the alloy with equal parts"], "caution": "Some of these results are doubtful; see the notes after them.", "electron_barrier_eV": 0.61, "hole_barrier_eV": 0.43, "hse06_band_gap_eV": 1.03, "interface_energy_J_per_m2": -0.94, "interface_energy_with_no_reservoir_J_per_m2": -0.71, "values_are": "means over the cells", "cells_without_a_result": 0, "barrier_standard_error_eV": 0.08, "barrier_standard_error_is": "from the 0.14 eV by which such a contact's cells usually scatter", "chemical_potentials_against_the_elements_eV": {"Si": 0.01, "Ge": 0.01, "Y": -0.38, "In": -0.77}, "cells": [{"contact_face": "(10-11)", "contact_strains_percent": [2.9, -4.7], "area_angstrom2": 87.0, "formula": "Ge53In12Si52Y31", "electron_barrier_eV": 0.55, "hole_barrier_eV": 0.48, "interface_energy_J_per_m2": -1.01, "k_mesh": [6, 2, 1], "largest_force_eV_per_angstrom": 0.053, "relaxation_settled": true, "thickest_mixed_layer_angstrom": 4.2, "contact_atoms": 43, "contact_atoms_over_3.6_angstrom_from_the_semiconductors": 12, "structure_from_the_learned_potential": {"lattice_angstrom": [[0.0, 5.545, 0.0], [-15.682, 0.0, 0.0], [-1.356, 1.357, 38.918]], "species": ["In", "In", "In", "In", "Y", "Si", "Y", "Y", "Si", "Y", "Si", "Si", "Ge", "Si", "Ge", "Y", "Y", "Y", "Ge", "Ge", "Y", "Y", "Ge", "Ge", "Si", "Ge", "Si", "Si", "Ge", "Si", "Si", "Si", "Ge", "Ge", "Ge", "Si", "Ge", "Si", "Si", "Si", "Si", "Si", "Ge", "Ge", "Ge", "Ge", "Si", "Si", "Si", "Si", "Ge", "Ge", "Ge", "Ge", "Si", "Si", "Si", "Si", "Ge", "Ge", "Ge", "Ge", "Si", "Si", "Si", "Si", "Ge", "Ge", "Ge", "Ge", "Si", "Si", "Si", "Si", "Ge", "Ge", "Ge", "Ge", "Si", "Si", "Si", "Si", "Ge", "Ge", "Ge", "Ge", "Si", "Si", "Si", "Si", "Ge", "Ge", "Ge", "Ge", "Si", "Ge", "Ge", "Si", "Ge", "Ge", "Si", "Si", "Ge", "Si", "Si", "Ge", "Si", "Ge", "Si", "Ge", "Y", "Y", "Ge", "Y", "Ge", "Ge", "Y", "Y", "Si", "Y", "Ge", "Si", "Si", "Ge", "Y", "In", "In", "Y", "In", "In", "Y", "Y", "Y", "Y", "Y", "Y", "In", "In", "Y", "Y", "In", "In", "Y", "Y", "Y", "Y", "Y", "Y"], "cartesian_positions_angstrom": [[-0.543, 3.682, -17.132], [-8.276, 0.326, -16.764], [-4.483, 0.78, -16.091], [-12.09, 2.521, -15.678], [-6.485, 3.477, -15.484], [-9.16, 2.232, -15.068], [-14.402, 5.038, -14.883], [-2.788, 3.547, -14.886], [0.02, 2.129, -14.924], [-10.504, 5.001, -14.392], [-4.8, 5.198, -13.651], [-4.748, 1.966, -13.549], [-8.235, 3.614, -13.122], [-10.309, 2.0, -12.976], [-0.726, 3.356, -12.933], [-7.48, 0.876, -12.686], [-13.41, 2.261, -12.713], [-2.088, 0.67, -12.549], [-12.436, 5.008, -12.171], [-14.93, 5.04, -11.948], [-5.554, 3.737, -11.394], [-9.967, 3.944, -10.862], [-9.711, 1.319, -9.924], [-5.801, 1.291, -9.91], [-3.764, 5.471, -9.893], [-1.977, 1.6, -9.899], [-11.95, 0.242, -9.838], [-7.723, 5.425, -9.792], [-13.775, 1.773, -9.825], [-15.626, 0.222, -9.771], [-5.847, 2.675, -7.895], [-9.818, 2.68, -7.877], [-11.753, 4.193, -7.916], [-3.91, 4.145, -7.875], [-0.013, 4.239, -7.868], [-1.939, 2.798, -7.852], [-7.825, 4.054, -7.821], [-13.738, 2.88, -7.77], [-11.75, -0.007, -5.912], [-7.833, -0.025, -5.897], [-3.918, -0.023, -5.9], [-0.009, 0.024, -5.88], [-13.716, 1.4, -5.881], [-9.796, 1.365, -5.867], [-5.868, 1.364, -5.882], [-1.966, 1.398, -5.889], [-9.802, 2.772, -3.921], [-5.881, 2.772, -3.921], [-1.96, 2.772, -3.921], [-13.722, 2.772, -3.921], [-11.762, 4.158, -3.921], [-7.841, 4.158, -3.921], [-3.921, 4.158, -3.921], [0.0, 4.158, -3.921], [-7.841, 0.0, -1.96], [-3.921, 0.0, -1.96], [0.0, 0.0, -1.96], [-11.762, 0.0, -1.96], [-9.802, 1.386, -1.96], [-5.881, 1.386, -1.96], [-1.96, 1.386, -1.96], [-13.722, 1.386, -1.96], [-5.881, 2.772, 0.0], [-1.96, 2.772, 0.0], [-13.722, 2.772, 0.0], [-9.802, 2.772, 0.0], [-7.841, 4.158, 0.0], [-3.921, 4.158, 0.0], [0.0, 4.158, 0.0], [-11.762, 4.158, 0.0], [-3.921, 0.0, 1.96], [0.0, 0.0, 1.96], [-11.762, 0.0, 1.96], [-7.841, 0.0, 1.96], [-5.881, 1.386, 1.96], [-1.96, 1.386, 1.96], [-13.722, 1.386, 1.96], [-9.802, 1.386, 1.96], [-1.96, 2.772, 3.921], [-13.722, 2.772, 3.921], [-9.802, 2.772, 3.921], [-5.881, 2.772, 3.921], [-3.921, 4.158, 3.921], [0.0, 4.158, 3.921], [-11.762, 4.158, 3.921], [-7.841, 4.158, 3.921], [-0.002, -0.01, 5.894], [-11.771, -0.01, 5.893], [-7.859, 0.012, 5.871], [-3.905, -0.0, 5.897], [-1.95, 1.384, 5.877], [-13.73, 1.388, 5.886], [-9.818, 1.389, 5.907], [-5.876, 1.381, 5.868], [-5.868, 2.819, 7.787], [-7.873, 4.145, 7.811], [-11.789, 4.116, 7.847], [-13.783, 2.751, 7.866], [-3.87, 4.151, 7.866], [-0.023, 4.183, 7.88], [-1.927, 2.73, 7.869], [-9.818, 2.713, 7.94], [-5.862, 1.44, 9.704], [-11.896, 5.556, 9.781], [-7.757, 5.558, 9.756], [-13.817, 1.431, 9.86], [-3.825, 5.541, 9.913], [-1.847, 1.46, 9.896], [0.003, 5.357, 10.017], [-9.788, 1.518, 10.079], [-9.799, 4.316, 11.66], [-4.071, 2.939, 11.426], [-12.734, 4.303, 11.72], [-15.349, 2.914, 11.921], [-6.849, 4.218, 11.63], [-4.972, 0.285, 12.298], [-11.894, 1.585, 12.357], [-7.629, 1.577, 12.453], [-14.587, 0.064, 12.898], [-1.916, 0.117, 12.568], [-1.963, 2.823, 13.793], [-9.742, 5.879, 14.134], [-9.732, 2.844, 14.154], [-4.52, 4.153, 14.052], [-12.272, 4.376, 14.555], [-14.124, 1.735, 14.835], [-7.331, 4.403, 14.574], [-4.581, 1.515, 14.937], [-11.262, 1.588, 15.994], [-2.653, 4.608, 15.825], [-9.744, 4.356, 16.782], [-1.511, 1.732, 16.621], [-7.883, 1.596, 16.258], [-15.344, 4.433, 15.736], [-5.584, 4.378, 17.21], [-13.788, 1.598, 17.853], [-4.387, 1.658, 18.466], [-12.439, 4.398, 18.424], [-2.268, 4.361, 18.793], [-10.394, 1.678, 18.991], [-8.126, 4.735, 19.298], [-0.492, 1.411, 19.76], [-7.17, 1.97, 20.044], [-14.88, 4.138, 20.336], [-5.132, 4.828, 20.734], [-13.075, 1.41, 21.294], [-2.916, 2.242, 21.644], [-10.828, 4.44, 21.123]]}, "structure_relaxed_in_r2scan": {"lattice_angstrom": [[0.0, 5.545, 0.0], [-15.682, 0.0, 0.0], [-1.363, 1.203, 38.905]], "species": ["In", "In", "In", "In", "Y", "Si", "Y", "Y", "Si", "Y", "Si", "Si", "Ge", "Si", "Ge", "Y", "Y", "Y", "Ge", "Ge", "Y", "Y", "Ge", "Ge", "Si", "Ge", "Si", "Si", "Ge", "Si", "Si", "Si", "Ge", "Ge", "Ge", "Si", "Ge", "Si", "Si", "Si", "Si", "Si", "Ge", "Ge", "Ge", "Ge", "Si", "Si", "Si", "Si", "Ge", "Ge", "Ge", "Ge", "Si", "Si", "Si", "Si", "Ge", "Ge", "Ge", "Ge", "Si", "Si", "Si", "Si", "Ge", "Ge", "Ge", "Ge", "Si", "Si", "Si", "Si", "Ge", "Ge", "Ge", "Ge", "Si", "Si", "Si", "Si", "Ge", "Ge", "Ge", "Ge", "Si", "Si", "Si", "Si", "Ge", "Ge", "Ge", "Ge", "Si", "Ge", "Ge", "Si", "Ge", "Ge", "Si", "Si", "Ge", "Si", "Si", "Ge", "Si", "Ge", "Si", "Ge", "Y", "Y", "Ge", "Y", "Ge", "Ge", "Y", "Y", "Si", "Y", "Ge", "Si", "Si", "Ge", "Y", "In", "In", "Y", "In", "In", "Y", "Y", "Y", "Y", "Y", "Y", "In", "In", "Y", "Y", "In", "In", "Y", "Y", "Y", "Y", "Y", "Y"], "cartesian_positions_angstrom": [[-0.421, 3.605, -17.061], [-8.408, 0.377, -16.767], [-4.426, 0.833, -16.063], [-12.276, 2.655, -15.724], [-6.619, 3.471, -15.49], [-9.343, 2.294, -15.074], [-14.483, 5.008, -14.692], [-2.695, 3.552, -14.829], [-0.059, 2.076, -14.745], [-10.596, 5.093, -14.378], [-4.822, 5.163, -13.683], [-4.759, 2.023, -13.542], [-8.334, 3.602, -13.169], [-10.297, 1.964, -12.849], [-0.794, 3.305, -12.758], [-7.429, 0.882, -12.698], [-13.436, 2.218, -12.658], [-2.154, 0.636, -12.497], [-12.448, 4.964, -12.11], [-14.968, 5.028, -11.862], [-5.58, 3.792, -11.34], [-9.972, 3.958, -10.85], [-9.73, 1.318, -9.876], [-5.8, 1.32, -9.889], [-3.785, 5.486, -9.857], [-1.98, 1.584, -9.863], [-11.96, 0.242, -9.777], [-7.732, 5.476, -9.77], [-13.805, 1.765, -9.795], [-15.643, 0.202, -9.689], [-5.843, 2.692, -7.871], [-9.814, 2.698, -7.854], [-11.76, 4.189, -7.897], [-3.915, 4.153, -7.864], [-0.023, 4.224, -7.823], [-1.954, 2.793, -7.828], [-7.82, 4.056, -7.834], [-13.743, 2.878, -7.748], [-11.753, 0.005, -5.898], [-7.836, -0.024, -5.898], [-3.917, -0.019, -5.886], [-0.014, 0.032, -5.861], [-13.72, 1.398, -5.874], [-9.798, 1.366, -5.861], [-5.872, 1.36, -5.878], [-1.971, 1.398, -5.878], [-9.802, 2.772, -3.921], [-5.881, 2.772, -3.921], [-1.96, 2.772, -3.921], [-13.722, 2.772, -3.921], [-11.762, 4.158, -3.921], [-7.841, 4.158, -3.921], [-3.921, 4.158, -3.921], [0.0, 4.158, -3.921], [-7.841, 0.0, -1.96], [-3.921, 0.0, -1.96], [0.0, 0.0, -1.96], [-11.762, 0.0, -1.96], [-9.802, 1.386, -1.96], [-5.881, 1.386, -1.96], [-1.96, 1.386, -1.96], [-13.722, 1.386, -1.96], [-5.881, 2.772, 0.0], [-1.96, 2.772, 0.0], [-13.722, 2.772, 0.0], [-9.802, 2.772, 0.0], [-7.841, 4.158, 0.0], [-3.921, 4.158, 0.0], [0.0, 4.158, 0.0], [-11.762, 4.158, 0.0], [-3.921, 0.0, 1.96], [0.0, 0.0, 1.96], [-11.762, 0.0, 1.96], [-7.841, 0.0, 1.96], [-5.881, 1.386, 1.96], [-1.96, 1.386, 1.96], [-13.722, 1.386, 1.96], [-9.802, 1.386, 1.96], [-1.96, 2.772, 3.921], [-13.722, 2.772, 3.921], [-9.802, 2.772, 3.921], [-5.881, 2.772, 3.921], [-3.921, 4.158, 3.921], [0.0, 4.158, 3.921], [-11.762, 4.158, 3.921], [-7.841, 4.158, 3.921], [0.006, 0.002, 5.877], [-11.772, -0.013, 5.898], [-7.857, 0.024, 5.857], [-3.9, 0.01, 5.883], [-1.95, 1.386, 5.866], [-13.722, 1.396, 5.892], [-9.824, 1.386, 5.896], [-5.868, 1.394, 5.878], [-5.851, 2.851, 7.796], [-7.88, 4.14, 7.774], [-11.793, 4.114, 7.863], [-13.78, 2.745, 7.879], [-3.85, 4.19, 7.868], [-0.013, 4.188, 7.841], [-1.913, 2.745, 7.834], [-9.822, 2.714, 7.916], [-5.862, 1.43, 9.691], [-11.939, 5.562, 9.795], [-7.73, 5.559, 9.687], [-13.861, 1.412, 9.887], [-3.761, 5.569, 9.928], [-1.78, 1.496, 9.868], [-0.033, 5.314, 9.971], [-9.808, 1.516, 10.062], [-9.75, 4.284, 11.54], [-4.049, 2.917, 11.29], [-12.724, 4.313, 11.781], [-15.327, 2.929, 11.95], [-6.814, 4.255, 11.522], [-4.996, 0.309, 12.286], [-11.821, 1.567, 12.413], [-7.627, 1.588, 12.476], [-14.57, 0.04, 12.924], [-1.895, 0.082, 12.492], [-2.033, 2.802, 13.726], [-9.651, 5.742, 14.118], [-9.652, 2.968, 14.153], [-4.455, 4.084, 13.904], [-12.287, 4.385, 14.649], [-14.165, 1.754, 14.824], [-7.175, 4.358, 14.737], [-4.671, 1.512, 14.999], [-11.138, 1.579, 15.97], [-2.696, 4.578, 15.791], [-9.614, 4.337, 16.876], [-1.542, 1.727, 16.434], [-7.824, 1.576, 16.256], [-15.315, 4.477, 15.947], [-5.64, 4.332, 17.417], [-13.681, 1.622, 17.801], [-4.35, 1.545, 18.518], [-12.398, 4.413, 18.267], [-2.328, 4.289, 18.788], [-10.372, 1.616, 18.998], [-8.192, 4.58, 19.561], [-0.542, 1.415, 19.441], [-7.138, 1.821, 20.05], [-14.902, 4.143, 20.092], [-5.125, 4.68, 20.938], [-13.242, 1.329, 21.345], [-2.818, 2.019, 21.585], [-11.029, 4.305, 21.091]]}}, {"contact_face": "(10-10)", "contact_strains_percent": [2.9, -3.6], "area_angstrom2": 108.7, "formula": "Ge64In18Si62Y44", "electron_barrier_eV": 0.6, "hole_barrier_eV": 0.43, "interface_energy_J_per_m2": -0.84, "k_mesh": [6, 2, 1], "largest_force_eV_per_angstrom": 0.052, "relaxation_settled": true, "thickest_mixed_layer_angstrom": 3.2, "contact_atoms": 62, "contact_atoms_over_3.6_angstrom_from_the_semiconductors": 24, "structure_from_the_learned_potential": {"lattice_angstrom": [[0.0, 5.545, 0.0], [-19.603, 0.0, 0.0], [5.219, 2.664, 40.215]], "species": ["In", "In", "In", "Y", "Y", "Y", "In", "In", "In", "Y", "Y", "Y", "Ge", "Si", "Si", "Si", "Ge", "Y", "Y", "Y", "Y", "Ge", "Ge", "Si", "Ge", "Y", "Y", "Y", "Ge", "Si", "Si", "Si", "Ge", "Ge", "Ge", "Si", "Si", "Ge", "Si", "Si", "Ge", "Si", "Ge", "Si", "Ge", "Ge", "Ge", "Si", "Si", "Si", "Si", "Si", "Si", "Ge", "Ge", "Ge", "Ge", "Ge", "Si", "Si", "Si", "Si", "Si", "Ge", "Ge", "Ge", "Ge", "Ge", "Si", "Si", "Si", "Si", "Si", "Ge", "Ge", "Ge", "Ge", "Ge", "Si", "Si", "Si", "Si", "Si", "Ge", "Ge", "Ge", "Ge", "Ge", "Si", "Si", "Si", "Si", "Si", "Ge", "Ge", "Ge", "Ge", "Ge", "Si", "Si", "Si", "Si", "Si", "Ge", "Ge", "Ge", "Ge", "Ge", "Si", "Si", "Si", "Si", "Si", "Ge", "Ge", "Ge", "Ge", "Ge", "Ge", "Ge", "Ge", "Si", "Si", "Si", "Ge", "Si", "Ge", "Si", "Si", "Si", "Ge", "Ge", "Ge", "Si", "Ge", "Si", "Si", "Ge", "Y", "Y", "Y", "Si", "Si", "Si", "Y", "Y", "Y", "Y", "Ge", "Ge", "Ge", "Ge", "Y", "Y", "Y", "In", "In", "In", "Y", "Y", "Y", "In", "In", "In", "Y", "Y", "Y", "Y", "Y", "Y", "Y", "Y", "Y", "In", "In", "In", "In", "In", "In", "Y", "Y", "Y", "Y", "Y", "Y", "Y", "Y", "Y"], "cartesian_positions_angstrom": [[-2.487, 1.635, -16.541], [-8.968, 1.202, -16.323], [-15.353, 1.594, -16.327], [-12.179, 1.178, -16.299], [-18.551, 1.065, -16.182], [-5.806, 1.225, -16.0], [-5.106, 4.031, -15.218], [-18.447, 3.783, -15.074], [-11.977, 3.953, -14.794], [-15.26, 4.464, -14.762], [-1.977, 4.736, -14.549], [-8.659, 3.962, -14.477], [-0.982, 1.984, -14.236], [-13.786, 1.847, -13.959], [-8.102, 1.152, -13.676], [-18.534, 0.18, -13.307], [-6.165, 2.542, -13.308], [-10.989, 1.265, -12.782], [-16.218, 1.671, -12.473], [-3.345, 2.055, -12.473], [-5.86, 5.295, -12.286], [-10.789, 4.008, -12.08], [-16.633, 4.41, -12.011], [-0.839, 0.427, -11.936], [-3.002, 4.742, -11.832], [-13.69, 4.022, -11.744], [-19.501, 3.216, -11.64], [-8.047, 2.816, -11.101], [-13.766, 1.43, -10.169], [-11.746, 5.337, -9.983], [-15.818, 5.544, -9.916], [-7.711, 5.45, -9.903], [-9.852, 1.184, -9.867], [-5.739, 1.473, -9.848], [-17.722, 1.519, -9.844], [-3.736, 0.124, -9.731], [-0.053, 0.125, -9.682], [-1.91, 1.692, -9.679], [-13.756, 2.637, -7.994], [-9.804, 2.692, -7.948], [-15.674, 4.143, -7.916], [-5.839, 2.762, -7.84], [-7.82, 4.125, -7.869], [-17.642, 2.79, -7.839], [-11.8, 4.055, -7.92], [-3.91, 4.208, -7.798], [-19.587, 4.192, -7.774], [-1.957, 2.884, -7.672], [-11.769, -0.044, -5.943], [-7.855, -0.02, -5.903], [-3.938, 0.03, -5.85], [0.033, 0.044, -5.847], [-15.661, -0.024, -5.918], [-13.717, 1.376, -5.919], [-9.811, 1.374, -5.915], [-5.896, 1.386, -5.871], [-1.955, 1.378, -5.834], [-17.602, 1.402, -5.88], [-9.802, 2.772, -3.921], [-5.881, 2.772, -3.921], [-1.96, 2.772, -3.921], [-17.643, 2.772, -3.921], [-13.722, 2.772, -3.921], [-11.762, 4.158, -3.921], [-7.841, 4.158, -3.921], [-3.921, 4.158, -3.921], [0.0, 4.158, -3.921], [-15.682, 4.158, -3.921], [-7.841, 0.0, -1.96], [-3.921, 0.0, -1.96], [0.0, 0.0, -1.96], [-15.682, 0.0, -1.96], [-11.762, 0.0, -1.96], [-9.802, 1.386, -1.96], [-5.881, 1.386, -1.96], [-1.96, 1.386, -1.96], [-17.643, 1.386, -1.96], [-13.722, 1.386, -1.96], [-5.881, 2.772, 0.0], [-1.96, 2.772, 0.0], [-17.643, 2.772, 0.0], [-13.722, 2.772, 0.0], [-9.802, 2.772, 0.0], [-7.841, 4.158, 0.0], [-3.921, 4.158, 0.0], [0.0, 4.158, 0.0], [-15.682, 4.158, 0.0], [-11.762, 4.158, 0.0], [-3.921, 0.0, 1.96], [0.0, 0.0, 1.96], [-15.682, 0.0, 1.96], [-11.762, 0.0, 1.96], [-7.841, 0.0, 1.96], [-5.881, 1.386, 1.96], [-1.96, 1.386, 1.96], [-17.643, 1.386, 1.96], [-13.722, 1.386, 1.96], [-9.802, 1.386, 1.96], [-1.96, 2.772, 3.921], [-17.643, 2.772, 3.921], [-13.722, 2.772, 3.921], [-9.802, 2.772, 3.921], [-5.881, 2.772, 3.921], [-3.921, 4.158, 3.921], [0.0, 4.158, 3.921], [-15.682, 4.158, 3.921], [-11.762, 4.158, 3.921], [-7.841, 4.158, 3.921], [-0.003, -0.027, 5.902], [-15.699, -0.03, 5.899], [-11.776, -0.022, 5.879], [-7.823, 0.029, 5.871], [-3.924, 0.031, 5.902], [-1.957, 1.401, 5.901], [-17.663, 1.353, 5.874], [-13.729, 1.355, 5.872], [-9.804, 1.368, 5.865], [-5.864, 1.444, 5.905], [-15.732, 3.99, 7.771], [-11.773, 4.105, 7.814], [-7.833, 4.18, 7.814], [-1.981, 2.882, 7.815], [-5.837, 2.864, 7.867], [-9.786, 2.765, 7.812], [-19.573, 4.154, 7.897], [-13.755, 2.651, 7.889], [-3.908, 4.32, 7.955], [-17.667, 2.616, 7.91], [-7.82, 5.613, 9.766], [-11.739, 5.484, 9.802], [-13.927, 1.056, 9.752], [-5.922, 1.571, 9.862], [-1.925, 1.589, 9.801], [-15.768, 5.159, 9.845], [-9.807, 1.509, 9.831], [-0.048, 0.044, 9.859], [-3.921, 0.152, 10.039], [-17.573, 1.298, 9.984], [-12.353, 2.88, 10.94], [-18.18, 3.768, 11.481], [-4.469, 3.345, 11.691], [-7.305, 4.799, 11.868], [-15.16, 3.993, 11.894], [-1.565, 2.954, 11.903], [-10.159, 5.233, 12.279], [-7.82, 2.1, 12.258], [-15.53, 1.255, 12.495], [-1.712, 0.172, 12.424], [-10.621, 2.495, 13.239], [-12.623, 1.07, 13.46], [-18.507, 0.34, 13.618], [-5.463, 1.996, 14.064], [-13.176, 3.925, 14.291], [-6.581, 4.783, 14.515], [-19.799, 3.118, 14.496], [-16.523, 3.947, 14.489], [-3.418, 3.879, 14.788], [-9.664, 3.974, 15.183], [-10.405, 1.173, 15.931], [-3.619, 1.064, 16.079], [-16.853, 1.172, 16.018], [-0.415, 0.515, 16.122], [-7.122, 1.822, 16.269], [-13.586, 1.204, 16.159], [-5.138, 3.93, 17.798], [-18.273, 3.847, 17.826], [-11.748, 3.949, 17.848], [-8.442, 4.174, 17.909], [-1.934, 3.734, 17.688], [-15.009, 3.957, 17.414], [-6.727, 1.258, 19.28], [-0.294, 1.059, 19.185], [-13.434, 1.175, 19.224], [-10.116, 1.232, 19.225], [-3.534, 1.121, 19.281], [-16.641, 1.162, 19.176], [-6.799, 4.003, 20.812], [-0.274, 3.898, 20.862], [-13.332, 3.946, 20.821], [-10.083, 3.96, 20.863], [-3.544, 3.89, 20.841], [-16.508, 3.954, 20.678], [-5.166, 1.099, 22.514], [-18.228, 1.288, 22.227], [-11.743, 1.138, 22.28], [-8.443, 1.159, 22.214], [-1.898, 1.111, 22.273], [-14.981, 1.103, 22.342]]}, "structure_relaxed_in_r2scan": {"lattice_angstrom": [[0.0, 5.545, 0.0], [-19.603, 0.0, 0.0], [5.21, 2.51, 40.315]], "species": ["In", "In", "In", "Y", "Y", "Y", "In", "In", "In", "Y", "Y", "Y", "Ge", "Si", "Si", "Si", "Ge", "Y", "Y", "Y", "Y", "Ge", "Ge", "Si", "Ge", "Y", "Y", "Y", "Ge", "Si", "Si", "Si", "Ge", "Ge", "Ge", "Si", "Si", "Ge", "Si", "Si", "Ge", "Si", "Ge", "Si", "Ge", "Ge", "Ge", "Si", "Si", "Si", "Si", "Si", "Si", "Ge", "Ge", "Ge", "Ge", "Ge", "Si", "Si", "Si", "Si", "Si", "Ge", "Ge", "Ge", "Ge", "Ge", "Si", "Si", "Si", "Si", "Si", "Ge", "Ge", "Ge", "Ge", "Ge", "Si", "Si", "Si", "Si", "Si", "Ge", "Ge", "Ge", "Ge", "Ge", "Si", "Si", "Si", "Si", "Si", "Ge", "Ge", "Ge", "Ge", "Ge", "Si", "Si", "Si", "Si", "Si", "Ge", "Ge", "Ge", "Ge", "Ge", "Si", "Si", "Si", "Si", "Si", "Ge", "Ge", "Ge", "Ge", "Ge", "Ge", "Ge", "Ge", "Si", "Si", "Si", "Ge", "Si", "Ge", "Si", "Si", "Si", "Ge", "Ge", "Ge", "Si", "Ge", "Si", "Si", "Ge", "Y", "Y", "Y", "Si", "Si", "Si", "Y", "Y", "Y", "Y", "Ge", "Ge", "Ge", "Ge", "Y", "Y", "Y", "In", "In", "In", "Y", "Y", "Y", "In", "In", "In", "Y", "Y", "Y", "Y", "Y", "Y", "Y", "Y", "Y", "In", "In", "In", "In", "In", "In", "Y", "Y", "Y", "Y", "Y", "Y", "Y", "Y", "Y"], "cartesian_positions_angstrom": [[-2.371, 1.602, -16.658], [-8.964, 1.351, -16.385], [-15.335, 1.659, -16.404], [-12.174, 1.384, -16.405], [-18.649, 1.404, -16.107], [-5.779, 1.49, -16.145], [-5.315, 4.302, -15.278], [-18.457, 4.148, -15.191], [-11.968, 4.12, -14.869], [-15.328, 4.526, -14.709], [-2.12, 4.517, -14.614], [-8.644, 4.111, -14.444], [-1.249, 1.767, -14.12], [-13.801, 1.9, -14.02], [-8.074, 1.314, -13.73], [-18.471, 0.324, -13.206], [-6.129, 2.662, -13.324], [-10.952, 1.412, -12.924], [-16.044, 1.689, -12.272], [-3.401, 2.029, -12.146], [-5.934, 5.406, -12.292], [-10.836, 4.166, -12.113], [-16.643, 4.44, -12.013], [-0.957, 0.25, -12.107], [-3.165, 4.749, -11.886], [-13.672, 4.122, -11.762], [-19.404, 3.075, -11.849], [-8.025, 2.871, -11.102], [-13.759, 1.44, -10.117], [-11.726, 5.361, -9.957], [-15.835, 5.52, -9.856], [-7.724, 5.492, -9.869], [-9.858, 1.236, -9.908], [-5.744, 1.454, -9.792], [-17.779, 1.459, -9.826], [-3.73, 0.092, -9.699], [-0.057, -0.051, -9.77], [-1.81, 1.632, -9.685], [-13.737, 2.634, -7.953], [-9.806, 2.702, -7.943], [-15.686, 4.092, -7.901], [-5.833, 2.789, -7.822], [-7.827, 4.146, -7.866], [-17.671, 2.75, -7.831], [-11.794, 4.069, -7.906], [-3.873, 4.18, -7.791], [-19.589, 4.175, -7.754], [-1.924, 2.826, -7.667], [-11.768, -0.042, -5.928], [-7.85, -0.012, -5.89], [-3.927, 0.022, -5.851], [0.032, 0.03, -5.839], [-15.665, -0.037, -5.915], [-13.72, 1.362, -5.903], [-9.812, 1.377, -5.916], [-5.888, 1.387, -5.873], [-1.951, 1.364, -5.815], [-17.608, 1.385, -5.868], [-9.802, 2.772, -3.921], [-5.881, 2.772, -3.921], [-1.96, 2.772, -3.921], [-17.643, 2.772, -3.921], [-13.722, 2.772, -3.921], [-11.762, 4.158, -3.921], [-7.841, 4.158, -3.921], [-3.921, 4.158, -3.921], [0.0, 4.158, -3.921], [-15.682, 4.158, -3.921], [-7.841, 0.0, -1.96], [-3.921, 0.0, -1.96], [0.0, 0.0, -1.96], [-15.682, 0.0, -1.96], [-11.762, 0.0, -1.96], [-9.802, 1.386, -1.96], [-5.881, 1.386, -1.96], [-1.96, 1.386, -1.96], [-17.643, 1.386, -1.96], [-13.722, 1.386, -1.96], [-5.881, 2.772, 0.0], [-1.96, 2.772, 0.0], [-17.643, 2.772, 0.0], [-13.722, 2.772, 0.0], [-9.802, 2.772, 0.0], [-7.841, 4.158, 0.0], [-3.921, 4.158, 0.0], [0.0, 4.158, 0.0], [-15.682, 4.158, 0.0], [-11.762, 4.158, 0.0], [-3.921, 0.0, 1.96], [0.0, 0.0, 1.96], [-15.682, 0.0, 1.96], [-11.762, 0.0, 1.96], [-7.841, 0.0, 1.96], [-5.881, 1.386, 1.96], [-1.96, 1.386, 1.96], [-17.643, 1.386, 1.96], [-13.722, 1.386, 1.96], [-9.802, 1.386, 1.96], [-1.96, 2.772, 3.921], [-17.643, 2.772, 3.921], [-13.722, 2.772, 3.921], [-9.802, 2.772, 3.921], [-5.881, 2.772, 3.921], [-3.921, 4.158, 3.921], [0.0, 4.158, 3.921], [-15.682, 4.158, 3.921], [-11.762, 4.158, 3.921], [-7.841, 4.158, 3.921], [0.015, -0.034, 5.894], [-15.696, -0.027, 5.889], [-11.774, -0.015, 5.868], [-7.819, 0.022, 5.873], [-3.906, 0.027, 5.884], [-1.941, 1.392, 5.886], [-17.652, 1.353, 5.866], [-13.73, 1.358, 5.867], [-9.801, 1.368, 5.862], [-5.855, 1.418, 5.881], [-15.725, 4.026, 7.786], [-11.778, 4.125, 7.816], [-7.804, 4.155, 7.809], [-1.959, 2.864, 7.792], [-5.812, 2.829, 7.824], [-9.783, 2.783, 7.789], [-19.546, 4.137, 7.885], [-13.757, 2.673, 7.863], [-3.891, 4.289, 7.917], [-17.635, 2.612, 7.896], [-7.785, 5.6, 9.728], [-11.738, 5.493, 9.799], [-13.911, 1.152, 9.766], [-5.848, 1.549, 9.825], [-1.919, 1.54, 9.749], [-15.719, 5.227, 9.843], [-9.784, 1.458, 9.754], [-0.041, 0.032, 9.819], [-3.913, 0.055, 10.023], [-17.597, 1.35, 10.01], [-12.213, 2.865, 10.941], [-18.08, 3.913, 11.49], [-4.361, 3.208, 11.782], [-7.32, 4.851, 11.872], [-15.098, 4.07, 11.867], [-1.474, 2.854, 11.797], [-10.131, 5.341, 12.266], [-7.765, 2.171, 12.053], [-15.473, 1.336, 12.532], [-1.7, 0.073, 12.328], [-10.528, 2.592, 13.269], [-12.558, 1.183, 13.495], [-18.638, 0.254, 13.777], [-5.615, 2.044, 14.158], [-13.181, 4.027, 14.224], [-6.724, 4.774, 14.524], [-19.968, 3.031, 14.372], [-16.533, 3.969, 14.54], [-3.512, 3.897, 14.849], [-9.891, 4.23, 15.219], [-10.377, 1.412, 16.05], [-3.687, 1.073, 16.072], [-16.858, 1.202, 16.01], [-0.456, 0.534, 16.224], [-7.054, 1.705, 16.473], [-13.582, 1.272, 16.191], [-5.213, 3.998, 17.776], [-18.317, 3.839, 17.802], [-11.791, 4.071, 17.907], [-8.462, 4.224, 17.877], [-1.972, 3.701, 17.765], [-15.015, 4.032, 17.425], [-6.75, 1.294, 19.432], [-0.272, 1.067, 19.244], [-13.433, 1.271, 19.247], [-10.122, 1.271, 19.317], [-3.55, 1.144, 19.308], [-16.669, 1.18, 19.213], [-6.834, 4.049, 20.814], [-0.311, 3.885, 20.856], [-13.348, 4.028, 20.895], [-10.084, 4.02, 20.899], [-3.603, 3.934, 20.891], [-16.561, 3.968, 20.673], [-5.14, 1.142, 22.657], [-18.252, 1.234, 22.358], [-11.768, 1.228, 22.34], [-8.503, 1.232, 22.339], [-1.957, 1.173, 22.27], [-15.015, 1.186, 22.346]]}}, {"contact_face": "(0001)", "contact_strains_percent": [5.0, 2.9], "area_angstrom2": 108.7, "formula": "Ge71In20Si69Y47", "electron_barrier_eV": 0.67, "hole_barrier_eV": 0.37, "interface_energy_J_per_m2": -0.97, "k_mesh": [6, 2, 1], "largest_force_eV_per_angstrom": 0.048, "relaxation_settled": true, "thickest_mixed_layer_angstrom": 5.5, "contact_atoms": 67, "contact_atoms_over_3.6_angstrom_from_the_semiconductors": 26, "structure_from_the_learned_potential": {"lattice_angstrom": [[0.0, 5.545, 0.0], [-19.603, 0.0, 0.0], [-1.315, 0.807, 44.885]], "species": ["Si", "Ge", "In", "In", "In", "In", "Y", "Y", "Y", "Si", "Si", "Y", "Ge", "Si", "Ge", "Ge", "Y", "Y", "Ge", "Si", "Y", "Y", "Y", "Y", "Ge", "Si", "Ge", "Si", "Ge", "Ge", "Si", "Ge", "Si", "Si", "Ge", "Si", "Si", "Si", "Ge", "Si", "Ge", "Ge", "Ge", "Si", "Si", "Ge", "Si", "Si", "Ge", "Ge", "Ge", "Si", "Ge", "Si", "Si", "Si", "Si", "Si", "Si", "Ge", "Ge", "Ge", "Ge", "Ge", "Si", "Si", "Si", "Si", "Si", "Ge", "Ge", "Ge", "Ge", "Ge", "Si", "Si", "Si", "Si", "Si", "Ge", "Ge", "Ge", "Ge", "Ge", "Si", "Si", "Si", "Si", "Si", "Ge", "Ge", "Ge", "Ge", "Ge", "Si", "Si", "Si", "Si", "Si", "Ge", "Ge", "Ge", "Ge", "Ge", "Si", "Si", "Si", "Si", "Si", "Ge", "Ge", "Ge", "Ge", "Ge", "Si", "Si", "Si", "Si", "Si", "Ge", "Ge", "Ge", "Ge", "Ge", "Ge", "Si", "Ge", "Ge", "Si", "Ge", "Ge", "Si", "Si", "Si", "Ge", "Si", "Si", "Ge", "Si", "Si", "Ge", "Si", "Ge", "Ge", "Y", "Ge", "Ge", "Y", "Si", "Y", "Ge", "Y", "Y", "Y", "Y", "Ge", "Si", "Si", "Y", "Y", "Ge", "In", "In", "Si", "In", "In", "Ge", "Y", "Y", "Y", "Y", "In", "In", "In", "In", "Y", "Y", "Y", "Y", "Y", "Y", "Y", "Y", "In", "In", "In", "In", "Y", "Y", "Y", "Y", "Y", "Y", "Y", "Y", "In", "In", "In", "In", "Y", "Y", "Y", "Y", "Y", "Y", "Y", "Y"], "cartesian_positions_angstrom": [[-15.308, 5.656, -18.078], [-0.038, 0.52, -18.083], [-10.763, 4.518, -17.815], [-4.266, 3.442, -17.408], [-8.85, 1.13, -17.077], [-14.973, 2.48, -17.046], [-5.779, 0.728, -16.788], [-0.78, 3.533, -16.689], [-17.534, 0.617, -16.242], [-3.094, 5.055, -15.636], [-1.113, 0.841, -15.836], [-13.464, 4.957, -15.892], [-6.474, 3.503, -15.406], [-12.798, 2.228, -15.189], [-17.628, 3.325, -15.45], [-10.857, 0.78, -15.323], [-10.026, 3.624, -14.748], [-3.662, 2.282, -14.352], [-15.954, 4.878, -14.195], [-4.892, 5.089, -14.064], [-7.528, 1.119, -13.826], [-15.441, 2.069, -13.735], [-19.408, 1.399, -13.344], [-11.879, 1.191, -12.627], [-7.738, 4.275, -12.033], [-1.947, 2.817, -11.957], [-19.559, 4.309, -11.966], [-5.902, 2.614, -11.92], [-11.623, 4.062, -11.871], [-4.041, 4.17, -11.888], [-9.557, 2.686, -11.87], [-15.741, 4.357, -11.712], [-17.59, 2.818, -11.695], [-13.769, 2.914, -11.578], [-1.964, 1.437, -9.927], [-3.934, 5.577, -9.91], [-0.023, 5.52, -9.87], [-7.8, 5.446, -9.886], [-5.907, 1.383, -9.85], [-11.684, 5.453, -9.827], [-9.719, 1.341, -9.841], [-13.674, 1.377, -9.722], [-17.705, 1.447, -9.734], [-15.717, 0.111, -9.726], [-1.972, 2.765, -7.9], [-3.918, 4.17, -7.923], [-5.864, 2.752, -7.874], [-9.768, 2.742, -7.87], [-0.033, 4.185, -7.856], [-7.816, 4.138, -7.872], [-15.682, 4.145, -7.843], [-13.691, 2.777, -7.79], [-11.718, 4.138, -7.818], [-17.678, 2.804, -7.787], [-11.74, 0.008, -5.876], [-7.823, -0.014, -5.901], [-3.919, -0.014, -5.915], [-0.025, 0.01, -5.884], [-15.687, -0.002, -5.883], [-13.715, 1.374, -5.856], [-9.776, 1.383, -5.886], [-5.866, 1.386, -5.894], [-1.976, 1.403, -5.904], [-17.653, 1.381, -5.864], [-9.802, 2.772, -3.921], [-5.881, 2.772, -3.921], [-1.96, 2.772, -3.921], [-17.643, 2.772, -3.921], [-13.722, 2.772, -3.921], [-11.762, 4.158, -3.921], [-7.841, 4.158, -3.921], [-3.921, 4.158, -3.921], [0.0, 4.158, -3.921], [-15.682, 4.158, -3.921], [-7.841, 0.0, -1.96], [-3.921, 0.0, -1.96], [0.0, 0.0, -1.96], [-15.682, 0.0, -1.96], [-11.762, 0.0, -1.96], [-9.802, 1.386, -1.96], [-5.881, 1.386, -1.96], [-1.96, 1.386, -1.96], [-17.643, 1.386, -1.96], [-13.722, 1.386, -1.96], [-5.881, 2.772, 0.0], [-1.96, 2.772, 0.0], [-17.643, 2.772, 0.0], [-13.722, 2.772, 0.0], [-9.802, 2.772, 0.0], [-7.841, 4.158, 0.0], [-3.921, 4.158, 0.0], [0.0, 4.158, 0.0], [-15.682, 4.158, 0.0], [-11.762, 4.158, 0.0], [-3.921, 0.0, 1.96], [0.0, 0.0, 1.96], [-15.682, 0.0, 1.96], [-11.762, 0.0, 1.96], [-7.841, 0.0, 1.96], [-5.881, 1.386, 1.96], [-1.96, 1.386, 1.96], [-17.643, 1.386, 1.96], [-13.722, 1.386, 1.96], [-9.802, 1.386, 1.96], [-1.96, 2.772, 3.921], [-17.643, 2.772, 3.921], [-13.722, 2.772, 3.921], [-9.802, 2.772, 3.921], [-5.881, 2.772, 3.921], [-3.921, 4.158, 3.921], [0.0, 4.158, 3.921], [-15.682, 4.158, 3.921], [-11.762, 4.158, 3.921], [-7.841, 4.158, 3.921], [0.032, 0.01, 5.87], [-15.69, -0.034, 5.936], [-11.794, 0.026, 5.854], [-7.832, -0.008, 5.882], [-3.939, 0.007, 5.87], [-1.957, 1.367, 5.874], [-17.615, 1.4, 5.92], [-13.754, 1.402, 5.898], [-9.804, 1.37, 5.866], [-5.891, 1.399, 5.904], [-19.556, 4.101, 7.77], [-9.847, 2.844, 7.756], [-11.8, 4.197, 7.794], [-3.94, 4.14, 7.805], [-1.952, 2.786, 7.805], [-7.848, 4.174, 7.86], [-15.684, 4.125, 7.951], [-13.718, 2.744, 7.903], [-5.892, 2.729, 7.934], [-17.626, 2.672, 7.987], [-9.952, 1.564, 9.719], [-8.006, 0.146, 9.735], [-3.912, 0.058, 9.715], [-1.962, 1.502, 9.798], [-0.049, 5.405, 9.748], [-11.771, 5.405, 9.857], [-13.614, 1.424, 9.905], [-15.616, 5.494, 9.978], [-5.919, 1.438, 10.014], [-17.665, 1.448, 10.142], [-6.307, 4.1, 11.241], [-1.042, 3.705, 11.358], [-3.4, 4.386, 11.76], [-12.308, 3.376, 12.054], [-15.178, 4.076, 11.958], [-9.766, 0.14, 12.135], [-9.153, 2.89, 12.232], [-0.564, 1.029, 12.286], [-17.973, 3.783, 12.439], [-3.959, 1.592, 12.511], [-15.204, 1.328, 12.509], [-12.413, 0.728, 13.246], [-7.69, 4.462, 13.662], [-17.764, 1.026, 13.678], [-7.17, 1.669, 14.234], [-2.123, 4.016, 14.36], [-14.294, 4.588, 14.398], [-5.274, 4.446, 14.719], [-10.281, 1.962, 14.785], [-19.274, 2.453, 14.857], [-11.526, 4.624, 15.238], [-16.508, 2.822, 15.263], [-1.838, 1.22, 14.835], [-4.267, 1.652, 16.235], [-18.751, 5.148, 15.896], [-13.47, 1.928, 15.777], [-8.575, 4.549, 16.275], [-2.369, 4.778, 17.976], [-17.035, 1.839, 18.008], [-12.186, 4.619, 18.067], [-7.216, 1.762, 17.835], [-5.54, 4.519, 18.116], [-0.807, 2.103, 17.594], [-15.406, 4.634, 17.677], [-10.466, 1.802, 17.97], [-3.715, 1.823, 19.646], [-18.778, 4.801, 19.434], [-13.74, 1.896, 19.458], [-8.905, 4.56, 19.59], [-5.543, 4.544, 21.29], [-0.557, 1.933, 20.965], [-15.27, 4.762, 21.224], [-10.453, 1.874, 21.239], [-2.231, 4.654, 21.49], [-16.948, 1.992, 21.117], [-12.079, 4.686, 21.214], [-7.231, 1.766, 21.159], [-4.271, 1.75, 22.914], [-18.251, 4.767, 22.869], [-13.85, 2.034, 22.934], [-8.83, 4.504, 22.943], [-2.522, 4.738, 24.678], [-17.11, 2.11, 24.381], [-11.96, 4.403, 24.291], [-7.299, 1.726, 24.599], [-5.703, 4.497, 24.488], [-0.854, 2.057, 24.12], [-15.12, 4.944, 24.962], [-10.49, 1.658, 24.587], [-4.155, 1.613, 26.454], [-18.779, 4.648, 26.206], [-13.345, 2.574, 26.795], [-8.934, 4.505, 26.543]]}, "structure_relaxed_in_r2scan": {"lattice_angstrom": [[0.0, 5.545, 0.0], [-19.603, 0.0, 0.0], [-1.359, 0.756, 44.883]], "species": ["Si", "Ge", "In", "In", "In", "In", "Y", "Y", "Y", "Si", "Si", "Y", "Ge", "Si", "Ge", "Ge", "Y", "Y", "Ge", "Si", "Y", "Y", "Y", "Y", "Ge", "Si", "Ge", "Si", "Ge", "Ge", "Si", "Ge", "Si", "Si", "Ge", "Si", "Si", "Si", "Ge", "Si", "Ge", "Ge", "Ge", "Si", "Si", "Ge", "Si", "Si", "Ge", "Ge", "Ge", "Si", "Ge", "Si", "Si", "Si", "Si", "Si", "Si", "Ge", "Ge", "Ge", "Ge", "Ge", "Si", "Si", "Si", "Si", "Si", "Ge", "Ge", "Ge", "Ge", "Ge", "Si", "Si", "Si", "Si", "Si", "Ge", "Ge", "Ge", "Ge", "Ge", "Si", "Si", "Si", "Si", "Si", "Ge", "Ge", "Ge", "Ge", "Ge", "Si", "Si", "Si", "Si", "Si", "Ge", "Ge", "Ge", "Ge", "Ge", "Si", "Si", "Si", "Si", "Si", "Ge", "Ge", "Ge", "Ge", "Ge", "Si", "Si", "Si", "Si", "Si", "Ge", "Ge", "Ge", "Ge", "Ge", "Ge", "Si", "Ge", "Ge", "Si", "Ge", "Ge", "Si", "Si", "Si", "Ge", "Si", "Si", "Ge", "Si", "Si", "Ge", "Si", "Ge", "Ge", "Y", "Ge", "Ge", "Y", "Si", "Y", "Ge", "Y", "Y", "Y", "Y", "Ge", "Si", "Si", "Y", "Y", "Ge", "In", "In", "Si", "In", "In", "Ge", "Y", "Y", "Y", "Y", "In", "In", "In", "In", "Y", "Y", "Y", "Y", "Y", "Y", "Y", "Y", "In", "In", "In", "In", "Y", "Y", "Y", "Y", "Y", "Y", "Y", "Y", "In", "In", "In", "In", "Y", "Y", "Y", "Y", "Y", "Y", "Y", "Y"], "cartesian_positions_angstrom": [[-15.474, 5.597, -18.1], [0.076, 0.622, -18.072], [-10.812, 4.5, -17.762], [-4.156, 3.478, -17.409], [-8.852, 1.113, -17.02], [-15.007, 2.443, -17.092], [-5.748, 0.746, -16.854], [-0.753, 3.65, -16.542], [-17.524, 0.605, -16.174], [-3.095, 5.142, -15.614], [-1.118, 0.926, -15.855], [-13.511, 4.924, -15.944], [-6.427, 3.534, -15.337], [-12.802, 2.218, -15.186], [-17.569, 3.312, -15.356], [-10.916, 0.726, -15.33], [-10.065, 3.601, -14.659], [-3.669, 2.377, -14.357], [-15.913, 4.857, -14.152], [-4.909, 5.152, -14.02], [-7.481, 1.133, -13.85], [-15.423, 2.042, -13.699], [-19.44, 1.398, -13.316], [-11.838, 1.171, -12.644], [-7.762, 4.317, -11.996], [-1.953, 2.818, -11.928], [-19.569, 4.299, -11.946], [-5.936, 2.64, -11.904], [-11.64, 4.062, -11.818], [-4.054, 4.165, -11.86], [-9.581, 2.725, -11.798], [-15.73, 4.294, -11.699], [-17.616, 2.81, -11.687], [-13.74, 2.893, -11.567], [-1.977, 1.427, -9.912], [-3.948, 5.575, -9.888], [-0.031, 5.514, -9.849], [-7.8, 5.47, -9.847], [-5.912, 1.402, -9.842], [-11.7, 5.474, -9.799], [-9.727, 1.342, -9.809], [-13.69, 1.378, -9.722], [-17.707, 1.426, -9.744], [-15.715, 0.097, -9.732], [-1.976, 2.76, -7.889], [-3.922, 4.166, -7.907], [-5.867, 2.753, -7.86], [-9.776, 2.752, -7.849], [-0.037, 4.177, -7.846], [-7.82, 4.137, -7.857], [-15.688, 4.14, -7.846], [-13.701, 2.773, -7.788], [-11.733, 4.14, -7.807], [-17.678, 2.793, -7.797], [-11.747, 0.008, -5.869], [-7.828, -0.011, -5.895], [-3.919, -0.012, -5.907], [-0.021, 0.006, -5.88], [-15.687, -0.001, -5.884], [-13.719, 1.376, -5.854], [-9.784, 1.38, -5.881], [-5.87, 1.385, -5.888], [-1.976, 1.398, -5.899], [-17.655, 1.382, -5.867], [-9.802, 2.772, -3.921], [-5.881, 2.772, -3.921], [-1.96, 2.772, -3.921], [-17.643, 2.772, -3.921], [-13.722, 2.772, -3.921], [-11.762, 4.158, -3.921], [-7.841, 4.158, -3.921], [-3.921, 4.158, -3.921], [0.0, 4.158, -3.921], [-15.682, 4.158, -3.921], [-7.841, 0.0, -1.96], [-3.921, 0.0, -1.96], [0.0, 0.0, -1.96], [-15.682, 0.0, -1.96], [-11.762, 0.0, -1.96], [-9.802, 1.386, -1.96], [-5.881, 1.386, -1.96], [-1.96, 1.386, -1.96], [-17.643, 1.386, -1.96], [-13.722, 1.386, -1.96], [-5.881, 2.772, 0.0], [-1.96, 2.772, 0.0], [-17.643, 2.772, 0.0], [-13.722, 2.772, 0.0], [-9.802, 2.772, 0.0], [-7.841, 4.158, 0.0], [-3.921, 4.158, 0.0], [0.0, 4.158, 0.0], [-15.682, 4.158, 0.0], [-11.762, 4.158, 0.0], [-3.921, 0.0, 1.96], [0.0, 0.0, 1.96], [-15.682, 0.0, 1.96], [-11.762, 0.0, 1.96], [-7.841, 0.0, 1.96], [-5.881, 1.386, 1.96], [-1.96, 1.386, 1.96], [-17.643, 1.386, 1.96], [-13.722, 1.386, 1.96], [-9.802, 1.386, 1.96], [-1.96, 2.772, 3.921], [-17.643, 2.772, 3.921], [-13.722, 2.772, 3.921], [-9.802, 2.772, 3.921], [-5.881, 2.772, 3.921], [-3.921, 4.158, 3.921], [0.0, 4.158, 3.921], [-15.682, 4.158, 3.921], [-11.762, 4.158, 3.921], [-7.841, 4.158, 3.921], [0.04, 0.016, 5.861], [-15.676, -0.028, 5.928], [-11.783, 0.027, 5.845], [-7.832, -0.014, 5.87], [-3.929, 0.014, 5.863], [-1.949, 1.376, 5.881], [-17.605, 1.402, 5.917], [-13.745, 1.4, 5.888], [-9.793, 1.37, 5.858], [-5.895, 1.389, 5.889], [-19.534, 4.123, 7.769], [-9.832, 2.829, 7.746], [-11.776, 4.188, 7.765], [-3.936, 4.133, 7.789], [-1.935, 2.806, 7.811], [-7.847, 4.185, 7.858], [-15.649, 4.133, 7.944], [-13.685, 2.741, 7.88], [-5.889, 2.736, 7.894], [-17.597, 2.696, 7.97], [-9.984, 1.564, 9.713], [-7.989, 0.147, 9.728], [-3.876, 0.037, 9.681], [-1.938, 1.513, 9.806], [0.009, 5.499, 9.703], [-11.738, 5.369, 9.823], [-13.547, 1.443, 9.895], [-15.564, 5.569, 9.92], [-5.897, 1.437, 9.975], [-17.625, 1.51, 10.132], [-6.249, 4.144, 11.271], [-0.9, 3.768, 11.215], [-3.251, 4.33, 11.685], [-12.21, 3.315, 11.975], [-15.094, 4.102, 11.888], [-9.726, 0.166, 12.104], [-9.097, 2.935, 12.366], [-0.531, 1.076, 12.298], [-17.899, 3.767, 12.502], [-3.976, 1.52, 12.467], [-15.188, 1.365, 12.487], [-12.379, 0.713, 13.212], [-7.682, 4.505, 13.66], [-17.74, 0.991, 13.717], [-7.196, 1.678, 14.332], [-2.111, 4.029, 14.301], [-14.42, 4.542, 14.368], [-5.262, 4.424, 14.686], [-10.298, 1.878, 14.798], [-19.28, 2.432, 14.878], [-11.699, 4.473, 15.13], [-16.507, 2.748, 15.325], [-1.846, 1.234, 14.815], [-4.285, 1.63, 16.2], [-18.73, 5.112, 15.933], [-13.472, 1.816, 15.73], [-8.731, 4.561, 16.191], [-2.384, 4.785, 18.007], [-17.111, 1.911, 18.081], [-12.161, 4.698, 18.009], [-7.196, 1.717, 17.832], [-5.58, 4.479, 18.077], [-0.834, 2.087, 17.595], [-15.404, 4.708, 17.553], [-10.44, 1.858, 18.044], [-3.824, 1.782, 19.636], [-18.728, 4.809, 19.523], [-13.802, 1.964, 19.464], [-8.896, 4.573, 19.596], [-5.637, 4.539, 21.268], [-0.679, 1.892, 20.911], [-15.349, 4.83, 21.184], [-10.51, 1.924, 21.283], [-2.29, 4.641, 21.524], [-17.055, 2.07, 21.231], [-12.163, 4.748, 21.188], [-7.305, 1.767, 21.213], [-4.283, 1.798, 22.925], [-18.204, 4.838, 23.027], [-13.79, 2.068, 22.958], [-8.895, 4.511, 22.951], [-2.584, 4.633, 24.769], [-16.938, 2.275, 24.443], [-11.921, 4.418, 24.296], [-7.261, 1.777, 24.639], [-5.741, 4.561, 24.491], [-0.827, 2.002, 24.087], [-15.074, 5.005, 25.052], [-10.439, 1.677, 24.63], [-4.11, 1.637, 26.484], [-18.938, 4.432, 26.326], [-13.43, 2.512, 26.794], [-9.019, 4.485, 26.691]]}}], "notes_on_the_results": {"notes": ["in all of its cells the two crystals have mixed, so the interface isn't abrupt: the barrier there is that of the mixed layer found, and not of the contact's own crystal and face, and the interface energy includes the heat of that reaction, as far as this thin cell and short search let it go", "the search could add or remove atoms at the chemical potentials given, as if from a reservoir, and the interface energy includes what that gained; had the two crystals been their only source, with pure elements left over, the same cells would give −0.71 J/m², or less if those elements reacted in turn"]}, "run_times": ["structure search with the learned potential PET-MAD, 3 runs (148 to 207 atoms): 576 to 815 s each on 16 vCPUs (AMD EPYC, Intel Xeon).", "r²SCAN relaxation in our DFT code, 2 runs (148 to 188 atoms): 432 to 472 s each on 16 vCPUs (AMD EPYC, Intel Xeon).", "r²SCAN single point in our DFT code (148 atoms): 754 s on 16 vCPUs (AMD EPYC).", "r²SCAN single point in our DFT code, 2 runs (188 to 207 atoms): 153 to 234 s each on 60 vCPUs (AMD EPYC, Intel Xeon).", "r²SCAN relaxation in our DFT code (207 atoms): 218 s on 60 vCPUs (Intel Xeon)."]}